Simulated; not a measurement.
{"material": "amorphous SiO₂/largely crystalline HfO₂ with an oxide layer of 75% Ca and 25% Ti", "family": "dipole layers between amorphous silica and largely crystalline hafnia", "design": {"dopant": "Ti", "codopant": "Ca", "share": 75}, "added_cations_1e14_per_cm2": {"Ca": 5.44, "Ti": 1.81}, "method": "Learned potentials made this structure. NEP89 quenched the two films, and PET-MAD relaxed them, and then, with every mass set to 25 u, melted the middle of the stack at 5000 K, held it at 3200 K for 4.5 ps, cooled it to 1400 K in 9 ps and then to 100 K, and relaxed it. r²SCAN at 500 eV (PAW, Γ point, dipole correction) then relaxed it for up to 12 steps, towards 0.12 eV/Å. Atoms tagged 0 stayed where the potentials put them, and those tagged 2 moved as one body. The undoped stacks' and crystalline oxides' values were calculated beforehand in the DFT code, with the same PAW files. A threshold shift is the vacuum step of a blank, which is the same stack with a layer of HfO₂, less this stack's.", "check_against_measurements": "This method missed its check: for six elements, differences between mean shifts were 0.32 V off, where 0.25 was allowed and predicting no change gives 0.44. That supports a large change's direction, and not its size. The other quantities are unchecked. No measured shift was compared for Ca. Measured with Ti alone, in other stacks: about +0.25 V for 1 nm of its oxide (Maeng et al., Applied Physics Letters 96, 082905, 2010).", "limits": "There is no silicon channel, gate metal or fixed charge, and the layer was put at the interface by hand. The potentials have no explicit long-range electrostatics. PET-MAD's energies favour large dipoles more than r²SCAN's do, so it probably exaggerates differences between layers. The slab's free faces can set its gap. The melt's height is fixed by an assumed volume for each oxide, which the added thickness mostly repeats.", "note": "This is one small glass. Its step scatters from glass to glass by 0.6 to 1.2 V, depending on the layer, so only the mean of many is a prediction. A state's shares are as the DFT code divides it among the atoms, and another division would give other shares.", "zero_of_the_shifts": "The blank only adds HfO₂ to HfO₂, which should shift nothing, yet its vacuum step lies 0.26 ± 0.05 V from that of the stack with no layer, for an unknown cause. So the zero of these shifts is unsure by about that much, and those from the blank were mostly more negative than the measured ones.", "threshold_shift_of_all_cells_V": {"mean": -0.563, "standard_error": 0.072, "cells": 128, "mean_from_the_stack_with_no_layer": -0.298}, "r2SCAN": {"vacuum_step_hafnia_less_silica_eV": -0.225, "slab_gap_eV": 3.922, "highest_filled_state_shares": {"O": 0.94, "Si": 0.01, "Hf": 0.04, "Ca": 0.01, "Ti": 0.0}, "lowest_empty_state_shares": {"O": 0.21, "Si": 0.01, "Hf": 0.04, "Ca": 0.01, "Ti": 0.73}, "threshold_shift_V": -1.566, "largest_force_left_eV_per_angstrom": 0.099, "dopants": {"Ca": {"effective_coordination_number": 4.62, "oxygen_bond_angstrom": 2.291, "share_of_its_oxygens_on_Si": 0.64, "share_of_its_oxygens_on_Hf": 0.32}, "Ti": {"effective_coordination_number": 4.0, "oxygen_bond_angstrom": 1.836, "share_of_its_oxygens_on_Si": 0.33, "share_of_its_oxygens_on_Hf": 0.44}}, "Si_O_Si_bridges": 42, "oxygens_on_one_Si": 12, "O_O_bonds": 0}, "structure_from_the_learned_potentials": {"cell_angstrom": [10.5, 10.5, 29.0], "elements": "O O Si O Si O Si O O O O Si O Si O O Si O O O O O O Si O O O O Si O O O Si Si Si O O Si O O Si O Si O O Si Si O O Si O Si Si O Si Si O O O O O O O O O O O Si O O Si Si Hf O O Hf O Hf Hf O O O O O O Hf O Hf O O O O O Hf Hf O Hf Hf O O Hf Hf O O Hf Hf Hf O O Hf O Hf O O O O O O Hf Hf O O O Hf O Hf O O O O O O O O O O O O Hf O O O Hf Hf Ca O O O Ti Ca O O Ca O Ca O Ti O Ca Ca O O", "tags": "111000110001001010101111110011110111101001001100010100001011100110110101222222112212222211212222122111211211212111222212121211211121111121121121111111111111111111", "positions_angstrom": [[6.004, 3.783, 17.356], [5.41, 5.102, 10.286], [1.455, 5.949, 10.873], [10.055, 2.446, 9.146], [4.059, 4.326, 6.196], [10.076, 6.903, 7.988], [4.262, 4.783, 11.51], [10.421, 2.701, 14.478], [9.13, 8.247, 6.109], [6.52, 6.773, 7.951], [8.006, 0.011, 6.041], [8.098, 6.94, 11.258], [5.602, 4.932, 6.13], [1.937, 6.441, 5.888], [1.23, 7.302, 9.955], [5.473, 0.71, 6.779], [7.805, 4.074, 11.891], [7.048, 4.171, 8.183], [8.291, 5.357, 11.054], [9.766, 10.467, 7.894], [9.109, 0.417, 10.334], [5.634, 8.267, 10.118], [2.088, 9.843, 11.715], [3.23, 9.638, 12.84], [4.928, 2.808, 9.072], [1.157, 6.342, 12.438], [3.003, 5.303, 5.35], [2.064, 6.485, 7.514], [9.552, 2.849, 15.876], [9.498, 5.672, 13.848], [2.122, 2.985, 9.563], [4.185, 3.175, 11.653], [3.913, 1.186, 6.623], [10.31, 6.886, 13.182], [6.116, 3.859, 9.525], [9.442, 7.525, 11.941], [2.923, 5.386, 10.734], [9.46, 9.825, 6.404], [6.955, 3.175, 10.795], [7.665, 1.368, 8.236], [1.809, 9.397, 6.146], [8.142, 7.67, 9.824], [6.841, 5.403, 7.128], [6.835, 9.361, 8.155], [8.917, 3.041, 12.345], [0.582, 3.184, 10.152], [6.793, 7.977, 9.01], [0.389, 10.054, 5.62], [3.007, 0.001, 5.913], [5.823, 8.582, 11.729], [3.948, 2.685, 5.904], [3.396, 2.98, 8.546], [1.074, 7.456, 8.349], [0.328, 6.162, 5.583], [9.141, 1.09, 8.91], [9.542, 6.713, 6.461], [5.316, 8.127, 15.32], [3.537, 4.511, 7.677], [2.634, 9.032, 14.24], [6.566, 9.927, 12.157], [0.412, 4.779, 10.35], [3.166, 1.264, 8.068], [1.465, 8.93, 7.708], [0.72, 2.474, 11.68], [4.468, 5.505, 12.88], [2.218, 7.992, 5.384], [10.345, 3.442, 17.168], [8.074, 5.229, 14.511], [8.254, 5.712, 6.348], [9.858, 0.596, 13.082], [6.946, 0.243, 7.285], [10.109, 2.146, 12.948], [9.921, 8.8, 23.212], [2.918, 2.303, 21.644], [8.166, 4.707, 23.639], [8.17, 0.892, 22.124], [9.916, 2.305, 21.641], [4.668, 0.892, 22.127], [4.641, 5.069, 18.321], [6.267, 9.155, 17.848], [2.918, 7.55, 21.627], [1.169, 9.944, 23.644], [6.192, 6.584, 17.826], [8.172, 9.949, 23.645], [9.92, 5.023, 21.824], [6.42, 8.801, 23.216], [6.418, 10.277, 21.835], [1.171, 6.138, 22.107], [2.817, 1.182, 18.048], [8.477, 8.831, 19.012], [4.666, 9.948, 23.65], [6.701, 1.743, 14.256], [9.924, 7.551, 21.624], [2.92, 3.556, 23.225], [6.419, 3.559, 23.22], [8.167, 2.263, 23.596], [2.898, 2.545, 19.496], [9.918, 3.557, 23.223], [9.921, 10.277, 21.829], [4.778, 3.686, 19.756], [4.603, 10.462, 18.141], [6.349, 2.118, 16.122], [4.671, 2.261, 23.6], [3.953, 0.557, 12.949], [6.4, 7.798, 19.491], [1.169, 0.892, 22.123], [9.864, 2.362, 19.506], [1.219, 6.289, 19.947], [1.169, 7.502, 23.583], [9.899, 7.473, 19.515], [1.17, 4.701, 23.641], [1.267, 5.119, 18.176], [7.493, 6.364, 15.463], [0.505, 9.453, 16.678], [6.419, 5.024, 21.819], [8.172, 7.508, 23.578], [6.414, 2.303, 21.64], [2.921, 5.021, 21.827], [2.972, 7.8, 19.48], [8.17, 6.141, 22.105], [1.791, 6.815, 15.67], [4.671, 4.705, 23.641], [10.079, 6.255, 17.931], [2.919, 8.799, 23.215], [1.213, 1.16, 20.027], [8.227, 10.33, 17.671], [1.165, 2.258, 23.597], [4.696, 1.164, 19.857], [7.168, 4.634, 13.285], [4.751, 6.381, 19.962], [6.421, 7.554, 21.626], [4.895, 0.884, 16.368], [6.724, 1.189, 18.006], [8.538, 1.582, 16.196], [7.964, 9.257, 15.991], [8.147, 1.171, 20.083], [4.673, 7.508, 23.578], [8.108, 6.472, 19.978], [6.536, 2.504, 19.558], [2.919, 10.276, 21.831], [4.695, 8.907, 19.776], [1.06, 8.796, 19.539], [4.67, 6.14, 22.106], [1.3, 10.347, 18.28], [5.773, 1.592, 12.322], [2.987, 3.909, 17.917], [8.372, 4.0, 15.558], [6.834, 7.335, 12.174], [1.272, 8.428, 15.37], [2.771, 1.514, 11.386], [2.985, 6.357, 18.071], [8.224, 3.57, 19.248], [3.745, 6.92, 14.257], [10.447, 8.199, 14.072], [10.409, 9.629, 11.442], [4.336, 8.455, 12.409], [6.636, 7.901, 16.304], [3.03, 9.17, 17.908], [8.082, 5.164, 17.679], [7.94, 10.343, 13.998], [9.948, 0.795, 18.228], [1.033, 3.654, 19.548]]}, "structure_after_r2SCAN": {"cell_angstrom": [10.5, 10.5, 29.0], "elements": "O O Si O Si O Si O O O O Si O Si O O Si O O O O O O Si O O O O Si O O O Si Si Si O O Si O O Si O Si O O Si Si O O Si O Si Si O Si Si O O O O O O O O O O O Si O O Si Si Hf O O Hf O Hf Hf O O O O O O Hf O Hf O O O O O Hf Hf O Hf Hf O O Hf Hf O O Hf Hf Hf O O Hf O Hf O O O O O O Hf Hf O O O Hf O Hf O O O O O O O O O O O O Hf O O O Hf Hf Ca O O O Ti Ca O O Ca O Ca O Ti O Ca Ca O O", "tags": "111000110001001010101111110011110111101001001100010100001011100110110101222222112212222211212222122111211211212111222212121211211121111121121121111111111111111111", "positions_angstrom": [[6.732, 3.51, 17.359], [5.472, 5.026, 10.312], [1.546, 5.9, 10.836], [10.055, 2.446, 9.146], [4.059, 4.326, 6.196], [10.076, 6.903, 7.988], [4.31, 4.691, 11.512], [10.815, 2.567, 14.174], [9.13, 8.247, 6.109], [6.52, 6.773, 7.951], [8.006, 0.011, 6.041], [8.129, 6.89, 11.278], [5.602, 4.932, 6.13], [1.937, 6.441, 5.888], [1.254, 7.27, 9.941], [5.473, 0.71, 6.779], [7.952, 3.935, 11.803], [7.048, 4.171, 8.183], [8.32, 5.311, 11.03], [9.766, 10.467, 7.894], [9.118, 0.37, 10.306], [5.619, 8.223, 10.108], [2.133, 9.675, 11.701], [3.231, 9.506, 12.876], [4.962, 2.78, 9.023], [1.277, 6.35, 12.368], [3.003, 5.303, 5.35], [2.064, 6.485, 7.514], [10.103, 2.681, 15.646], [9.726, 5.336, 13.604], [2.155, 2.994, 9.485], [4.207, 3.078, 11.601], [3.913, 1.186, 6.623], [10.416, 6.71, 13.157], [6.158, 3.796, 9.528], [9.458, 7.475, 12.039], [3.014, 5.345, 10.695], [9.46, 9.825, 6.404], [7.029, 3.076, 10.744], [7.665, 1.368, 8.236], [1.809, 9.397, 6.146], [8.143, 7.666, 9.856], [6.841, 5.403, 7.128], [6.835, 9.361, 8.155], [9.142, 2.937, 12.132], [0.647, 3.138, 10.113], [6.793, 7.977, 9.01], [0.389, 10.054, 5.62], [3.007, 0.001, 5.913], [5.83, 8.531, 11.717], [3.948, 2.685, 5.904], [3.436, 2.99, 8.52], [1.074, 7.456, 8.349], [0.328, 6.162, 5.583], [9.141, 1.09, 8.91], [9.542, 6.713, 6.461], [5.826, 7.992, 15.262], [3.537, 4.511, 7.677], [2.693, 8.846, 14.284], [6.532, 9.91, 12.083], [0.482, 4.728, 10.372], [3.166, 1.264, 8.068], [1.465, 8.93, 7.708], [0.892, 2.275, 11.514], [4.543, 5.381, 12.895], [2.218, 7.992, 5.384], [10.941, 3.407, 16.808], [8.367, 4.928, 14.403], [8.254, 5.712, 6.348], [9.997, 0.417, 12.904], [6.946, 0.243, 7.285], [10.285, 1.962, 12.752], [10.664, 8.566, 23.089], [3.66, 2.069, 21.52], [8.909, 4.473, 23.515], [8.913, 0.659, 22.0], [10.659, 2.071, 21.517], [5.411, 0.659, 22.003], [5.372, 4.838, 18.258], [6.987, 8.93, 17.738], [3.661, 7.317, 21.503], [1.912, 9.711, 23.521], [6.904, 6.363, 17.732], [8.915, 9.715, 23.521], [10.663, 4.789, 21.701], [7.163, 8.568, 23.093], [7.161, 10.044, 21.711], [1.914, 5.904, 21.983], [3.492, 0.954, 17.937], [9.194, 8.634, 18.894], [5.409, 9.714, 23.526], [7.157, 1.582, 14.158], [10.667, 7.317, 21.501], [3.663, 3.322, 23.101], [7.162, 3.325, 23.096], [8.91, 2.029, 23.472], [3.602, 2.345, 19.35], [10.661, 3.323, 23.099], [10.664, 10.043, 21.705], [5.47, 3.446, 19.68], [5.268, 10.202, 18.021], [7.084, 1.908, 16.079], [5.414, 2.027, 23.477], [3.917, 0.45, 12.97], [7.144, 7.582, 19.375], [1.912, 0.658, 21.999], [10.55, 2.173, 19.433], [1.974, 6.068, 19.776], [1.912, 7.268, 23.459], [10.628, 7.289, 19.395], [1.913, 4.467, 23.517], [1.998, 4.972, 17.95], [7.92, 6.118, 15.339], [0.783, 9.068, 16.883], [7.162, 4.79, 21.695], [8.915, 7.275, 23.454], [7.158, 2.07, 21.516], [3.664, 4.787, 21.703], [3.683, 7.568, 19.364], [8.913, 5.908, 21.981], [2.189, 6.523, 15.785], [5.414, 4.471, 23.517], [10.78, 6.086, 17.814], [3.662, 8.566, 23.091], [1.926, 0.936, 19.916], [9.052, 10.05, 17.451], [1.908, 2.024, 23.474], [5.444, 0.926, 19.694], [7.335, 4.391, 13.248], [5.475, 6.156, 19.86], [7.164, 7.32, 21.502], [5.622, 0.662, 16.307], [7.573, 0.931, 17.872], [9.224, 1.329, 15.974], [8.508, 9.036, 15.772], [8.884, 0.964, 19.984], [5.416, 7.274, 23.454], [8.851, 6.266, 19.847], [7.258, 2.244, 19.418], [3.662, 10.042, 21.707], [5.395, 8.669, 19.622], [1.792, 8.609, 19.529], [5.413, 5.906, 21.982], [1.954, 10.144, 18.258], [5.763, 1.567, 12.529], [3.727, 3.709, 17.783], [8.752, 3.698, 15.409], [6.857, 7.302, 12.174], [1.468, 8.072, 15.486], [2.919, 1.305, 11.191], [3.76, 6.163, 17.906], [8.939, 3.363, 19.142], [4.11, 6.852, 14.351], [10.58, 7.792, 14.299], [10.486, 9.486, 11.208], [4.381, 8.358, 12.45], [7.198, 7.718, 16.193], [3.646, 8.952, 17.783], [8.83, 4.954, 17.587], [8.106, 10.094, 13.792], [10.677, 0.709, 18.06], [1.718, 3.428, 19.275]]}, "run_times": ["melt and quench of 2 cells with the learned potential PET-MAD, 64 runs (162 atoms): 3,599 to 6,695 s each on 4 vCPUs (AMD EPYC, Intel Xeon).", "r²SCAN relaxation, 128 runs (162 atoms): 122 to 796 s each on 16 vCPUs (AMD EPYC, Intel Xeon).", "HSE06 single point, 4 runs (162 atoms): 448 to 781 s each on 16 vCPUs (AMD EPYC, Intel Xeon)."]}